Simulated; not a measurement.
{"formula": "Ta2O5", "space_group": "C2/m", "property": "barrier to an ion's migration", "of": {"ion": "O", "charge": -2, "mechanism": "vacancy", "path": "the easiest that leads in all three directions"}, "method": {"name": "r²SCAN in a supercell, on paths from nudged elastic bands in the learned potential PET-MAD", "program": "The DFT code, with UPET 0.3.1 and ASE 3.30 for the paths", "known_error": "For doubly charged ions in crystals without moments we have compared only four barriers with measurements, which plain r²SCAN missed by 0.1 to 0.3 eV, three of them too low."}, "notes": ["The barrier is the least energy, above the lowest form of one isolated vacancy, at which the hops that were found join into one network in three directions. The energy to make the vacancy, its binding to other defects, and zero-point motion are left out.", "The supercell has 63 atoms and repeats every 9.5 Å, with the crystal's lattice held. The vacancy is made by removing O²⁻, against a uniform background charge, so no polaron goes with it.", "The potential's own figures come from structures that the learned potential PET-MAD relaxed and DFT didn't. The potential was trained on r²SCAN, and has no notion of charge.", "The limiting hop is that of DFT's path, and needn't be the one that sets the potential's own barrier.", "Within one search, any second potential only recalculates the energies, with no atom moved, and its figures aren't given here.", "An element's sites are numbered in the order in which the structure lists them.", "The search follows a limited number of forms and hops, and can miss a lower path.", "Fixed settings of the search for hops, unless a run says otherwise: BFGS relaxes the defect's forms to 0.015 eV/Å or for 150 steps, whichever comes first. Each hop is first relaxed halfway along, in up to 5 of the roomiest ways past the atoms in between. Only hops that may bear on a barrier, and a few more, get a band, by one of those ways. Another way gets one only if its middle lies below that band's top, so a lower way can be missed. A band starts with 5 to 9 images between its ends, and has springs of 1 eV/Å² and the improved tangent. FIRE moves it to 0.3 eV/Å or for 25 steps, and then, with its top image climbing and looser limits for the others, to 0.04 eV/Å or for 80 steps. A band that passes a resting place is split there. A top image that hasn't settled is then moved on its own, by BFGS. A hop is given up if its ends relax to other places, if over 0.12 eV/Å is left on its top image, or if an atom jumps over 2.2 Å between images. In a larger cell BFGS relaxes each form and saddle to 0.01 eV/Å or for 110 steps, with a saddle kept from moving along its unstable mode, or along its band if none is found. It counts as lost there if its fastest atom's distance to one of its 4 nearest neighbours changes by over 0.3 Å. Any band still running 120 minutes into the search is stopped, and so is any relaxation at 180 minutes.", "Fixed settings of the denser bands in PET-MAD: up to 12 hops that still have no saddle, and may decide the easiest path or the barrier that was asked for, get such bands from two starts, and keep the lower. Those have 7 to 35 images between their ends, whatever number the run has set, and springs of 5 eV/Å². FIRE moves them whole for up to 250 steps, and only then do their top images climb, by BFGS. They are given up 220 minutes into the search, and in this potential the search's other two limits on time are 180 minutes longer than usual.", "Fixed settings of DFT's correction of a hop: it takes up to 10 quasi-Newton steps, which start from the potential's force constants and move no atom over 0.2 Å. They end once the next is predicted to change the energy by under 0.02 eV, or 0.06 after the last that is allowed, and that change is added. A saddle whose first forces reach 0.15 eV/Å (rms) is also tested by a step off it, if any step is left.", "The values leave out spin–orbit coupling.", "The remaining notes are on the crystal's structure and ground state.", "The gap in r²SCAN is typically 20 to 30% too narrow, by our tests."], "caution": "Some of these results are doubtful; see the notes after them.", "values": {"barrier_in_all_three_directions_eV": 2.15, "hops_calculated_in_DFT": [{"between": "O2 and O3", "length_Å": 2.79, "saddle_above_the_lowest_form_eV": 1.92}, {"between": "O2 and O2", "length_Å": 3.25, "saddle_above_the_lowest_form_eV": 2.15}, {"between": "O3 and O3", "length_Å": 2.55, "saddle_above_the_lowest_form_eV": 2.3}], "energy_above_the_lowest_form_eV": {"O2": 0.0, "O3": 1.8}, "neighbours_of_the_moving_ion": {"at_the_limiting_saddle": "2 Ta at 1.92 to 2.23 Å and 4 O at 2.37 to 2.76 Å", "nearest_other_atom_there": "Ta at 3.06 Å", "nearest_Ta_there_had_they_not_moved": "1.98 to 2.42 Å", "nearest_Ta_when_it_is_on_its_lattice_site": "2 at 1.86 to 2.02 Å"}, "by_the_learned_potential_alone": {"barrier_in_all_three_directions_without_size_correction_eV": null, "energies_along_the_limiting_hop_without_size_correction_eV": [0.0, 0.26, 1.25, 2.09, 2.03, 2.05, 1.13, 0.25, 0.01], "limiting_hop_bows_by_Å": 0.5}}, "structure": {"cell": {"a": 12.996, "b": 3.836, "c": 3.879, "beta": 90.36}, "sites": [["Ta", "4i", 0.1459, 0, 0.0296], ["O", "2a", 0, 0, 0], ["O", "4i", 0.1491, 0, 0.5081], ["O", "4i", 0.3148, 0, 0.9983]], "relaxed_in": "r²SCAN", "starting_structure": "a calculated one from the Open Quantum Materials Database"}, "ground_state": {"method": "r²SCAN", "program": "dft", "energy_above_hull_meV_per_atom": 14, "magnetic_order": "none"}, "notes_on_the_results": {"notes": ["As the potential relaxes it in this supercell, without DFT, the vacancy is lowest at O2. It is 0.92 eV higher at O1 and 1.44 eV higher at O3.", "The path also needs 2 other kinds of hop, with lower saddles, which this calculation left to the potential.", "The barrier isn't corrected for the strain between the defect and its periodic copies, which is often worth 0.1 eV. The potential's correction, from a cell of 315 atoms (16.4 Å), wasn't applied, since its energies shift there against each other by up to 0.59 eV, which is more than strain would explain, so the cell's size may matter more than usual. With the larger cell's energies, the potential's own barrier would go from 2.03 to 2.31 eV. No elastic band was run there, and its forms and saddles were only relaxed again, so one of them may have turned into another. By a sum over point charges, the charge's interaction with its copies makes the barrier too high by about 0.8 eV divided by the static permittivity, which wasn't calculated.", "On the potential's vacancy and saddle, r²SCAN found forces of 0.21 eV/Å (rms). Relaxing them in r²SCAN moved atoms by up to 0.09 Å. That took 1 step for the vacancy and 3 steps for the saddle.", "Of 16 candidate hops, the potential has a finished band for 8. With no correction for the cell's size, it has the limiting hop's top at 2.09 eV. The lowest hops that this calculation left to the potential are one from O2 to O1, of 2.73 Å in the ac plane, with its top at 1.19 eV; one from O2 to O1, of 2.76 Å in the ac plane, at 1.20 eV; one from O2 to O3, of 2.75 Å, at 1.73 eV. Those with no finished band include one from O2 to O3, of 2.86 Å in the ac plane, whose roughly relaxed middle lies at 2.45 eV.", "The easiest path, which crosses the crystal along c, takes 1.27 eV, by a calculation that rests partly on structures which only the potential relaxed.", "The potential's own barrier has no value, since the vacancy's forms shift against each other by 0.58 eV between supercells of 63 and 315 atoms. Taken as they stand, its energies give 2.03 eV in this supercell.", "The remaining notes are on the crystal's structure and ground state.", "The crystal lies 14 meV per atom above another structure of this formula, one built by analogy with a form of Nb₂O₅, in space group C2/c."]}, "run_times": {"this_property": ["The learned potential PET-MAD, relaxations and nudged elastic bands for a vacancy's hops, then single points of the smaller cell in PET-OMat (62 atoms, at least 8 paths, minima and saddles relaxed again with 314 atoms): 29 min on 16 vCPUs (AMD EPYC).", "The learned potential PET-MAD, finite-difference Hessian to precondition DFT's steps, 5 runs (62 atoms): 47 to 63 s each on 4 vCPUs (AMD EPYC), summing to 4.3 min.", "r²SCAN single point, 15 runs (62 atoms, 1 k-point, charged cell): 13 to 18 s each on 4 vCPUs (AMD EPYC), summing to 3.8 min.", "Together these used 8.2 vCPU-hours."]}}